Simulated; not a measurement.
{"formula": "SrGa2UBr8", "space_group": "P2/m", "property": "band gap", "method": {"name": "HSE06, without phonons or spin–orbit coupling", "program": "dft", "known_error": "We have no test on such magnets, and in our tests on four magnetic dioxides of actinides HSE06 missed the measured gap by 0.3 eV on average."}, "notes": ["The least direct gap is taken within one spin.", "Spin–orbit coupling, which is left out, splits the 5f bands of uranium, and may change this gap markedly.", "Coordinates of k are in the reciprocal axes of the conventional cell.", "The remaining notes are on the crystal's structure and ground state.", "The ground state's moments on uranium are the spins alone, without the orbital moments that spin–orbit coupling brings. The real moments on uranium, and their order, may be quite different, or they may vanish.", "r²SCAN+U can choose the wrong magnetic order, or give one to a crystal that really has none."], "caution": "The crystal's structure or ground state is in some doubt; see the notes after the results.", "structure": {"cell": {"a": 6.974, "b": 8.958, "c": 7.178, "beta": 92.16}, "sites": [["Sr", "1a", 0, 0, 0], ["Ga", "2l", 0.5, 0.2334, 0.5], ["U", "1b", 0, 0.5, 0], ["Br", "2m", 0.2626, 0, 0.3482], ["Br", "2n", 0.2148, 0.5, 0.3244], ["Br", "4o", 0.2331, 0.2677, 0.86]], "relaxed_in": "r²SCAN+U (U = 1 eV on uranium)", "starting_structure": "a calculated one from the Alexandria database"}, "values": {"band_gap_eV": 2.11, "gap_type": "between opposite spins", "valence_top_at": "zone-boundary point k = (0.5, 0.5, 0)", "conduction_bottom_at": "zone-boundary point k = (0.5, 0.5, 0)", "least_direct_gap_eV": 2.14, "least_direct_gap_at": "zone-boundary point k = (0.5, 0.5, 0)", "band_gap_with_spin_orbit_eV": null, "sizes_of_the_largest_moments_within_atomic_spheres_μB": {"U": 1.94}}, "ground_state": {"method": "r²SCAN+U", "program": "dft", "energy_above_hull_meV_per_atom": 118, "band_gap_eV": 1.22, "band_gap_with_spin_orbit_eV": 1.26, "magnetic_order": "ferromagnetic", "kind_of_order_is_decided_in_this_method": false}, "notes_on_the_results": {"notes": ["The valence top is in the minority spin, and the conduction bottom in the other.", "HSE06 with spin–orbit coupling isn't set up here for magnets. The change that the coupling makes in r²SCAN+U would leave a gap of 2.15 eV, but what it does to this partly filled shell there needn't hold in HSE06.", "The remaining notes are on the crystal's structure and ground state.", "The magnetic order is undecided, since the lowest states are too close to rank with confidence.", "An order of the f orbitals strains the crystal by up to 0.5% and shifts atoms by up to 0.04 Å, which is averaged out in the structure that is given."]}, "run_times": {"this_property": ["HSE06 single point with band energies, 2 runs (12 atoms, 20 k-points, bands at 9 k-points, spin-polarised): 11 to 26 min each on 16 vCPUs (AMD EPYC).", "PBEsol+U single point, 2 runs (12 atoms, 8 k-points, spin-polarised): 27 s to 4.7 min each on 4 vCPUs (Intel Xeon).", "PBEsol+U search for the lowest filling of the orbitals (12 atoms, 8 k-points, spin-polarised, light settings): 4.2 min on 4 vCPUs (Intel Xeon).", "Together these used 10 vCPU-hours."]}}